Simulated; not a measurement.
{"formula": "Y5Zn4Ga", "space_group": "P4/mmm", "property": "relaxed structure and formation energy", "method": {"name": "r²SCAN", "program": "dft", "known_error": "On alloys and other crystals with few anions or none in our tests, it missed measured formation enthalpies by 0.05 eV per atom and volumes by 1.5% on average. Its competing phases and elements may have used any of our builds. Put on one zero, their energies agreed within 0.13 meV per atom in nine of ten, but about one magnetic run in fifty ended in another state."}, "notes": ["A learned potential took the relaxation's first steps, and DFT finished it. No distortion of lower symmetry was looked for, except any that an order of spins or orbitals brings, so the crystal may be unstable against one.", "The hull is built from a list of measured and predicted phases of these elements, in the same method. Most of those were relaxed by a learned potential and then loosely by DFT, which in a few left the potential's cell as it was.", "In our tests the cohesive energies of 22 transition metals missed by 0.4 eV per atom on average, and a compound carries its elements' errors in proportion.", "The states at the Fermi level are averaged over about 0.1 eV.", "A label such as Y1 counts that element's sites, in the structure's order.", "The formation energy is relative to hcp Y (ferromagnetic in r²SCAN, unlike the real metal; the moments lower that metal by about 40 meV per Y atom), hcp Zn and α-Ga.", "Our list of phases has no other structure of this formula, so none was compared."], "values": {"formation_energy_eV_per_atom": -0.445, "energy_above_hull_meV_per_atom": 17, "cohesive_energy_eV_per_atom": 3.38, "band_gap_eV": 0.0, "states_at_fermi_level_per_eV_per_atom": 0.82, "unenhanced_sommerfeld_coefficient_mJ_per_K2_per_mol_of_atoms": 1.93, "density_g_per_cm3": 5.68, "volume_Å3_per_atom": 22.69, "magnetic_order": "none", "dimensions_of_bonding": 3, "is_polar": false, "nearest_neighbours_Å": {"Y–Zn": 3.07, "Y–Ga": 3.1}, "neighbours": {"Y1": "8 Zn at 3.09 Å and 6 Y (4 at 3.56 and 2 at 3.57 Å)", "Y2": "8 Zn (4 at 3.07 and 4 at 3.08 Å) and 6 Y (5 at 3.56 and 1 at 3.57 Å)", "Y3": "4 Zn at 3.10 Å, 4 Ga at 3.10 Å and 6 Y (5 at 3.56 and 1 at 3.61 Å)", "Zn1": "8 Y (4 at 3.08 and 4 at 3.09 Å)", "Zn2": "8 Y (4 at 3.07 and 4 at 3.10 Å)", "Ga": "8 Y at 3.10 Å [cube]"}, "shortest_distances_of_other_pairs_Å": {"Zn–Zn": 3.53, "Ga–Ga": 3.56, "Zn–Ga": 3.61}, "lowest_mixture_of_other_formulas": [{"formula": "YZn", "space_group": "Pm-3m", "share_of_atoms": 0.6, "formation_energy_eV_per_atom": -0.385, "structure_is_from": "the Materials Project"}, {"formula": "Y3Ga2", "space_group": "I4/mcm", "share_of_atoms": 0.25, "formation_energy_eV_per_atom": -0.653, "structure_is_from": "the Materials Project"}, {"formula": "YZn2", "space_group": "Imma", "share_of_atoms": 0.15, "formation_energy_eV_per_atom": -0.453, "structure_is_by_analogy": true}], "energy_above_that_mixture_meV_per_atom": 17}, "structure": {"cell": {"a": 3.564, "c": 17.866}, "sites": [["Y", "1a", 0, 0, 0], ["Y", "2g", 0, 0, 0.1997], ["Y", "2g", 0, 0, 0.3991], ["Zn", "2h", 0.5, 0.5, 0.1004], ["Zn", "2h", 0.5, 0.5, 0.2982], ["Ga", "1d", 0.5, 0.5, 0.5]], "relaxed_in": "r²SCAN", "before_relaxation": {"source": "a calculated one from the Alexandria database", "space_group": "P4/mmm", "cell": {"a": 3.579, "c": 17.93}, "sites": [["Y", "1a", 0, 0, 0], ["Y", "2g", 0, 0, 0.1998], ["Y", "2g", 0, 0, 0.3992], ["Zn", "2h", 0.5, 0.5, 0.1006], ["Zn", "2h", 0.5, 0.5, 0.2982], ["Ga", "1d", 0.5, 0.5, 0.5]]}}, "notes_on_the_results": {"notes": ["The relaxed crystal is itself among the listed phases, one from Alexandria.", "No lower state came from starting with parallel or opposed spins."]}, "run_times": {"relaxation_and_ground_state": ["The learned potential PET-MAD, first guess at the structure, which DFT may not use (10 atoms): 11 s on 4 vCPUs (AMD EPYC).", "r²SCAN single point, 17 runs: from 8 s (10 atoms, 144 k-points, light settings) to 36 s (10 atoms, 144 k-points, spin-polarised, light settings) on 4 vCPUs (AMD EPYC), summing to 5.9 min.", "r²SCAN single point, 2 runs (20 atoms, 81 k-points, spin-polarised, light settings): 9 s each on 16 vCPUs (AMD EPYC).", "r²SCAN relaxation (10 atoms, 256 k-points, 4 steps): 11 s on 16 vCPUs (AMD EPYC).", "r²SCAN single point with band energies (10 atoms, 256 k-points, bands at 124 k-points): 9 s on 16 vCPUs (AMD EPYC).", "Together these used 34 vCPU-minutes."]}}